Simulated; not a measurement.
{"formula": "C15H11Cl2NO4", "space_group": "P-1", "property": "effective masses", "method": {"name": "r²SCAN+rVV10 without spin–orbit coupling or phonons, as the bare bands' conductivity masses, averaged over each edge's carriers at 300 K", "program": "The DFT code and BoltzTraP2 26.3.1"}, "notes": ["A carrier's mass is the harmonic mean over directions.", "The distance to the next band is the least at one k-point, among the states within 0.1 eV of the edge.", "A density-of-states mass gives the effective density of states at 300 K, and can lie under the conductivity mass where a band isn't parabolic.", "Values are capped at 50 mₑ. A heavier mass is only rough, and the interpolation's noise can make it far too light.", "Coordinates of k are in the reciprocal axes of the conventional cell."], "caution": "Some of these results are doubtful; see the notes after them.", "structure": {"cell": {"a": 7.2, "b": 8.56, "c": 11.932, "alpha": 77.4, "beta": 82.74, "gamma": 83.31}, "sites": [["C", "2i", 0.0355, 0.275, 0.1528], ["C", "2i", 0.0415, 0.5674, 0.8553], ["C", "2i", 0.0831, 0.8398, 0.8514], ["C", "2i", 0.2012, 0.5563, 0.5681], ["C", "2i", 0.222, 0.7176, 0.5603], ["C", "2i", 0.2305, 0.5233, 0.8679], ["C", "2i", 0.2638, 0.4891, 0.4724], ["C", "2i", 0.2738, 0.8014, 0.865], ["C", "2i", 0.3039, 0.8087, 0.4587], ["C", "2i", 0.3446, 0.6412, 0.8728], ["C", "2i", 0.3452, 0.5767, 0.3705], ["C", "2i", 0.3651, 0.7389, 0.3633], ["C", "2i", 0.3987, 0.9286, 0.872], ["C", "2i", 0.4503, 0.8299, 0.2511], ["C", "2i", 0.4719, 0.0139, 0.7514], ["H", "2i", 0.1376, 0.483, 0.6459], ["H", "2i", 0.1839, 0.242, 0.1592], ["H", "2i", 0.1731, 0.7725, 0.6337], ["H", "2i", 0.2869, 0.3991, 0.8753], ["H", "2i", 0.3163, 0.9352, 0.4538], ["H", "2i", 0.3145, 0.0163, 0.9166], ["H", "2i", 0.3602, 0.0414, 0.6937], ["H", "2i", 0.3937, 0.5209, 0.2978], ["H", "2i", 0.421, 0.067, 0.2861], ["H", "2i", 0.4919, 0.6086, 0.8853], ["H", "2i", 0.4826, 0.1625, 0.9869], ["O", "2i", 0.1821, 0.2398, 0.5728], ["O", "2i", 0.2879, 0.2639, 0.3923], ["O", "2i", 0.4425, 0.137, 0.0695], ["O", "2i", 0.4607, 0.7711, 0.1656], ["N", "2i", 0.2433, 0.3188, 0.4797], ["Cl", "2i", 0.0123, 0.9618, 0.1622], ["Cl", "2i", 0.1053, 0.5769, 0.1508]], "relaxed_in": "r²SCAN+rVV10", "starting_structure": "a measured one from the Crystallography Open Database"}, "values": {"electron_mass_mₑ": 22, "electron_masses_by_direction_mₑ": {"at 9° from b": 12, "at 11° from the normal to the bc plane": 20, "normal to the ab plane": "over 50"}, "electron_density_of_states_mass_mₑ": 11, "effective_density_of_conduction_states_at_300_K_per_cm3": 8.9e+20, "conduction_bottom_at": "zone-boundary point k = (0.5, 0.5, 0.5)", "distance_to_the_next_conduction_band_eV": 0.08, "hole_mass_mₑ": 30, "hole_masses_by_direction_mₑ": {"at 9° from b": 12, "at 12° from the normal to the bc plane": "over 50", "at 3° from the normal to the ab plane": "over 50"}, "hole_density_of_states_mass_mₑ": 13, "effective_density_of_valence_states_at_300_K_per_cm3": 1.2e+21, "valence_top_at": "zone-boundary point k = (0, 0, 0.5)", "distance_to_the_next_valence_band_eV": 0.15}, "ground_state": {"method": "r²SCAN+rVV10", "program": "dft", "energy_above_hull_meV_per_atom": 368, "magnetic_order": "none"}, "notes_on_the_results": {"notes": ["Electrons, whose edge lies at the zone-boundary point k = (0.5, 0.5, 0.5): 11.9 mₑ at 9° from b, 19.9 at 11° from the normal to the bc plane and 8600 normal to the ab plane, with a harmonic mean of 22.3. Their density-of-states mass, with all bands and valleys, is 10.8 mₑ. At the edge's own wavevector, the next band lies 0.19 eV higher. Among the states within 0.1 eV of the edge, that vertical distance falls to about 0.08 eV.", "Holes, whose edge lies at the zone-boundary point k = (0, 0, 0.5): 12.3 mₑ at 9° from b, 71 at 12° from the normal to the bc plane and 170 at 3° from the normal to the ab plane, with a harmonic mean of 29.6. Their density-of-states mass, with all bands and valleys, is 13.1 mₑ. At the edge's own wavevector, the next band lies 0.15 eV lower. Among the states within 0.1 eV of the edge, that vertical distance is no smaller.", "HSE06 puts the valence top at zone-boundary point k = (0.5, 0, 0.5), so the holes' masses may differ from these.", "The remaining notes are on the crystal's structure and ground state.", "Its volume ends 6% smaller than in the measured structure from which it began. The calculation leaves out thermal and zero-point expansion.", "In our tests on crystals of molecules, so narrow a gap in r²SCAN+rVV10 was typically 25 to 40% narrower than HSE06's, which may itself be too narrow."], "on_the_method": {"known_error": "We have no test on crystals of molecules or on bands as narrow as its electrons' and holes', whose masses depend strongly on the functional, and whose real carriers often hop as small polarons."}}, "run_times": {"this_property": ["r²SCAN+rVV10 single point with band energies, 5 runs (66 atoms, 18 k-points): from 11 s (bands at 46 k-points) to 2.0 min (bands at 320 k-points) on 16 vCPUs, summing to 4.2 min.", "BoltzTraP2, band interpolation and Boltzmann transport (66 atoms, 5 bands, 159 irreducible k-points): 2 s on 4 vCPUs (AMD EPYC).", "Together these used 67 vCPU-minutes."]}}